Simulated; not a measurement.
{"formula": "CsVO3", "space_group": "Pbcm", "property": "the gap and the moments in HISS, a hybrid with two range separations", "method": {"name": "a middle-range hybrid, starting from the crystal as relaxed in r²SCAN", "program": "dft", "run_in": "HISS", "in_general": "HISS has exact exchange only at middle range (Lucero et al., 2012). Spin–orbit coupling and zero-point motion are left out. Allowing for those, in our tests it usually beat HSE06 in main-group semiconductors above 1.5 eV (tetrahedral ones mostly within 0.3), copper and silver halides, and wide-gap ionic crystals, though there it stays too narrow. Narrower gaps were too wide, and transition-metal oxides' by up to 3 eV. The DFT code gives the levels and the moments, and our own scripts find the band edges among them.", "caveats": ["The authors of HISS fitted its three parameters partly to the band gaps of a small set of solids, and this crystal may have been among them."]}, "notes": ["The DFT code calculated the crystal as relaxed in r²SCAN, with no atom moved, in HISS, which has exact exchange only at middle range, on PBE: at most 36%, where two electrons are 0.8 Å apart, and none where they meet or are far apart."], "structure": {"cell": {"a": 5.458, "b": 12.305, "c": 5.783}, "sites": [["Cs", "4d", 0.0859, 0.0977, 0.25], ["V", "4d", 0.4494, 0.8279, 0.25], ["O", "4c", 0.4588, 0.25, 0], ["O", "4d", 0.1514, 0.8471, 0.25], ["O", "4d", 0.4102, 0.4451, 0.25]], "relaxed_in": "r²SCAN", "starting_structure": "a measured one from the Crystallography Open Database"}, "values": {"band_gap_by_HISS_in_eV": 5.44, "excess_of_the_least_direct_gap_over_the_band_gap_by_HISS_in_eV": 0.04}, "notes_on_the_results": {"notes": ["Band gap (HISS): 5.44 eV, indirect, from a point near k = (0.5, 0, 0.36) to the zone-boundary point k = (0.5, 0, 0). The least direct gap is 5.48 eV, at the zone-boundary point k = (0.5, 0, 0). r²SCAN's own gap is 3.49 eV, and its least direct gap is 3.50 eV. Here k is in the reciprocal axes of the conventional cell."]}, "run_times": {"this_calculation": ["HISS single point with band energies (20 atoms, 18 k-points, bands at 7 k-points): 3.5 min on 16 vCPUs (Intel Xeon)."]}}